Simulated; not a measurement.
{"material": "monolayer GaSe on Rh(100)", "family": "contacts to monolayer semiconductors", "design": {"channel": "GaSe", "contact": "Rh", "face": "(100)"}, "system": "monolayer GaSe on Rh(100)", "channel": "GaSe", "contact": "Rh", "contact_structure": "fcc", "contact_face": "(100)", "method": "One unstrained sheet on a slab of the contact, relaxed in r²SCAN+rVV10 by our DFT code, with 0.1 eV of Gaussian smearing, from a structure that the learned potential PET-MAD had chosen and relaxed. The free sheet's HSE06 band edges, with spin–orbit shifts from r²SCAN in VASP, are placed by the electrostatic potential at the sheet's innermost atoms. The values are the cells' weighted mean.", "check_against_measurements": {"summary": "Against published spectra of 18 monolayers on clean conductors (such as those of Bruix et al.), hole barriers were 0.20 eV off (root mean square, and 0.64 at worst), and the change from one channel to another 0.13 eV off, while three monolayer transistors' electron barriers (Xing et al. and Liu et al.) were 0.16 to 0.63 eV under the calculated ones. The change from one contact to another is much less sure: in those spectra it was 0.23 eV off, no better than predicting no change (0.20), and in devices, mostly of thicker flakes that were calculated as one sheet, it was 0.34 eV off against 0.42, a gain that rests on one laboratory's series, with only 5 of 14 large calculated changes measured at half their size or more. One more measured contact gave no result, as its relaxation didn't settle. A later comparison, with one spectrum each of MoSSe, WSSe, PtTe₂, phosphorene, arsenene and PbI₂ (such as that of Sakano et al.), was worse: their hole barriers were 0.38 eV off (0.73 for phosphorene), and a change of channel 0.41 eV, against 0.73 for predicting none. Beyond those, only the dichalcogenides of Mo and W, PtSe₂, InSe and GaSe were compared. The other properties, the metallic compounds and most of the other contacts weren't.", "properties": {"electron barrier": {"bar": "missed, with an error of 0.23 eV in a change of contact in spectra, against 0.20 for predicting no change, though it met the bar in devices and, over all the spectra, for a change of channel", "least_change_taken_as_resolved": "0.45 eV"}, "hole barrier": {"bar": "missed, with an error of 0.23 eV in a change of contact in spectra, against 0.20 for predicting no change, though it met the bar in devices and, over all the spectra, for a change of channel", "least_change_taken_as_resolved": "0.45 eV"}}, "failed": {"a barrier's change between two contacts, against spectra": "an error in a change of 0.23 eV, against a bar of 0.40 and 0.20 for predicting no change, though it beat that against devices"}}, "limits": "This is an ideal, clean and static contact to an undoped sheet, unlike a metal that is evaporated straight onto one. The free sheet's edges are moved rigidly, which leaves out the contact's screening of the gap and the mixing of their states. Barriers read from transistors can be far lower. Only pure Fe, Co and Ni have spin, and no charge density wave is looked for, though a contact's free top layer can relax into one. The sheet can shift one thin slab's work function by up to about 0.3 eV.", "caution": "Some of these results are doubtful; see the notes after them.", "definitions": "The electron barrier is the sheet's conduction edge less the Fermi level, and the hole barrier the Fermi level less its valence edge. The spacing is between the two facing planes of atoms. The work of separation parts the two without letting either relax.", "free_sheet": {"structure": "GaSe type", "lattice_A": [3.75, 3.75], "ionisation_energy_eV": 6.312, "electron_affinity_eV": 3.324}, "values": {"electron_barrier_eV": 1.082, "hole_barrier_eV": 1.906, "work_function_of_slab_underside_eV": 5.19, "vacuum_level_change_on_adding_sheet_eV": -0.772, "rigid_work_of_separation_J_per_m2": 1.312, "spacing_between_outer_planes_A": 2.251}, "cells": [{"contact_thickness": "5 planes", "contact_strains": [0.029, -0.0098], "area_A2": 36.54, "weight": 0.5, "values": {"electron_barrier_eV": 1.092, "hole_barrier_eV": 1.896, "work_function_of_slab_underside_eV": 5.198, "vacuum_level_change_on_adding_sheet_eV": -0.772, "rigid_work_of_separation_J_per_m2": 1.281, "spacing_between_outer_planes_A": 2.258}, "largest_force_eV_per_A": 0.007, "structure_from_learned_potential": {"cell_A": [[3.75, 0.0, 0.0], [-1.875, 9.743, 0.0], [0.0, 0.0, 28.543]], "symbols": ["Ga", "Ga", "Se", "Se", "Ga", "Ga", "Se", "Se", "Ga", "Ga", "Se", "Se", "Rh", "Rh", "Rh", "Rh", "Rh", "Rh", "Rh", "Rh", "Rh", "Rh", "Rh", "Rh", "Rh", "Rh", "Rh", "Rh", "Rh", "Rh", "Rh", "Rh", "Rh", "Rh", "Rh", "Rh", "Rh"], "positions_A": [[2.833, 9.869, 20.354], [2.851, 9.852, 17.88], [2.845, 12.042, 21.526], [2.898, 12.033, 16.705], [4.724, 13.132, 20.364], [4.733, 13.119, 17.904], [4.686, 15.3, 21.526], [4.661, 15.279, 16.7], [2.806, 16.389, 20.352], [2.804, 16.389, 17.88], [2.833, 18.544, 21.543], [2.827, 18.536, 16.627], [1.88, 1.944, 14.426], [0.001, 0.006, 14.426], [1.871, 5.846, 14.428], [0.004, 3.899, 14.41], [-0.008, 7.79, 14.421], [0.0, 1.949, 12.591], [1.875, 0.0, 12.591], [0.0, 5.846, 12.591], [1.875, 3.897, 12.591], [1.875, 7.795, 12.591], [1.875, 1.949, 10.699], [0.0, 0.0, 10.699], [1.875, 5.846, 10.699], [0.0, 3.897, 10.699], [0.0, 7.795, 10.699], [0.0, 1.949, 8.793], [0.0, 9.743, 8.793], [0.0, 5.846, 8.793], [1.875, 3.897, 8.793], [1.875, 7.795, 8.793], [1.875, 1.949, 7.0], [0.0, 0.0, 7.0], [1.875, 5.846, 7.0], [0.0, 3.897, 7.0], [0.0, 7.795, 7.0]]}, "structure_after_dft": {"cell_A": [[3.75, 0.0, 0.0], [-1.875, 9.743, 0.0], [0.0, 0.0, 28.543]], "symbols": ["Ga", "Ga", "Se", "Se", "Ga", "Ga", "Se", "Se", "Ga", "Ga", "Se", "Se", "Rh", "Rh", "Rh", "Rh", "Rh", "Rh", "Rh", "Rh", "Rh", "Rh", "Rh", "Rh", "Rh", "Rh", "Rh", "Rh", "Rh", "Rh", "Rh", "Rh", "Rh", "Rh", "Rh", "Rh", "Rh"], "positions_A": [[2.839, 9.859, 20.342], [2.821, 9.866, 17.887], [2.836, 12.024, 21.515], [2.861, 12.053, 16.696], [4.715, 13.114, 20.366], [4.699, 13.126, 17.923], [4.692, 15.284, 21.513], [4.679, 15.283, 16.693], [2.813, 16.368, 20.348], [2.824, 16.392, 17.896], [2.838, 18.529, 21.515], [2.797, 18.542, 16.621], [1.887, 1.942, 14.42], [0.003, 0.01, 14.413], [1.868, 5.848, 14.424], [0.005, 3.902, 14.396], [-0.014, 7.789, 14.409], [0.0, 1.949, 12.59], [1.875, 0.0, 12.59], [0.0, 5.846, 12.59], [1.875, 3.897, 12.59], [1.875, 7.795, 12.59], [1.875, 1.949, 10.697], [0.0, 0.0, 10.697], [1.875, 5.846, 10.697], [0.0, 3.897, 10.697], [0.0, 7.795, 10.697], [0.0, 1.949, 8.801], [0.0, 9.743, 8.801], [0.0, 5.846, 8.801], [1.875, 3.897, 8.801], [1.875, 7.795, 8.801], [1.875, 1.949, 7.006], [0.0, 0.0, 7.006], [1.875, 5.846, 7.006], [0.0, 3.897, 7.006], [0.0, 7.795, 7.006]]}}, {"contact_thickness": "6 planes", "contact_strains": [0.029, -0.0098], "area_A2": 36.54, "weight": 0.5, "values": {"electron_barrier_eV": 1.072, "hole_barrier_eV": 1.916, "work_function_of_slab_underside_eV": 5.183, "vacuum_level_change_on_adding_sheet_eV": -0.773, "rigid_work_of_separation_J_per_m2": 1.343, "spacing_between_outer_planes_A": 2.245}, "largest_force_eV_per_A": 0.007, "structure_from_learned_potential": {"cell_A": [[3.75, 0.0, 0.0], [-1.875, 9.743, 0.0], [0.0, 0.0, 30.431]], "symbols": ["Ga", "Ga", "Se", "Se", "Ga", "Ga", "Se", "Se", "Ga", "Ga", "Se", "Se", "Rh", "Rh", "Rh", "Rh", "Rh", "Rh", "Rh", "Rh", "Rh", "Rh", "Rh", "Rh", "Rh", "Rh", "Rh", "Rh", "Rh", "Rh", "Rh", "Rh", "Rh", "Rh", "Rh", "Rh", "Rh", "Rh", "Rh", "Rh", "Rh", "Rh"], "positions_A": [[0.962, 9.242, 22.261], [0.973, 9.235, 19.799], [0.922, 11.412, 23.419], [0.898, 11.396, 18.596], [2.792, 12.5, 22.244], [2.791, 12.507, 19.774], [2.817, 14.658, 23.431], [2.815, 14.651, 18.516], [0.942, 15.728, 22.241], [0.963, 15.715, 19.766], [0.958, 17.897, 23.423], [1.013, 17.898, 18.593], [1.872, 1.949, 16.318], [0.004, 0.003, 16.299], [1.876, 5.854, 16.315], [-0.008, 3.894, 16.311], [0.004, 7.791, 16.314], [0.0, 1.949, 14.48], [1.875, 0.0, 14.48], [0.0, 5.846, 14.48], [1.875, 3.897, 14.48], [1.875, 7.795, 14.48], [1.875, 1.949, 12.594], [0.0, 0.0, 12.594], [1.875, 5.846, 12.594], [0.0, 3.897, 12.594], [0.0, 7.795, 12.594], [0.0, 1.949, 10.688], [0.0, 9.743, 10.688], [0.0, 5.846, 10.688], [1.875, 3.897, 10.688], [1.875, 7.795, 10.688], [1.875, 1.949, 8.795], [0.0, 0.0, 8.795], [1.875, 5.846, 8.795], [0.0, 3.897, 8.795], [0.0, 7.795, 8.795], [0.0, 1.949, 7.0], [1.875, 0.0, 7.0], [0.0, 5.846, 7.0], [1.875, 3.897, 7.0], [1.875, 7.795, 7.0]]}, "structure_after_dft": {"cell_A": [[3.75, 0.0, 0.0], [-1.875, 9.743, 0.0], [0.0, 0.0, 30.431]], "symbols": ["Ga", "Ga", "Se", "Se", "Ga", "Ga", "Se", "Se", "Ga", "Ga", "Se", "Se", "Rh", "Rh", "Rh", "Rh", "Rh", "Rh", "Rh", "Rh", "Rh", "Rh", "Rh", "Rh", "Rh", "Rh", "Rh", "Rh", "Rh", "Rh", "Rh", "Rh", "Rh", "Rh", "Rh", "Rh", "Rh", "Rh", "Rh", "Rh", "Rh", "Rh"], "positions_A": [[0.947, 9.238, 22.242], [0.929, 9.239, 19.797], [0.929, 11.409, 23.39], [0.918, 11.399, 18.572], [2.8, 12.492, 22.225], [2.813, 12.51, 19.772], [2.824, 14.655, 23.388], [2.781, 14.657, 18.493], [0.951, 15.728, 22.214], [0.928, 15.729, 19.756], [0.944, 17.891, 23.392], [0.966, 17.917, 18.562], [1.871, 1.948, 16.306], [0.005, 0.004, 16.287], [1.88, 5.853, 16.296], [-0.014, 3.894, 16.294], [0.01, 7.788, 16.302], [0.0, 1.949, 14.47], [1.875, 0.0, 14.47], [0.0, 5.846, 14.47], [1.875, 3.897, 14.47], [1.875, 7.795, 14.47], [1.875, 1.949, 12.596], [0.0, 0.0, 12.596], [1.875, 5.846, 12.596], [0.0, 3.897, 12.596], [0.0, 7.795, 12.596], [0.0, 1.949, 10.7], [0.0, 9.743, 10.7], [0.0, 5.846, 10.7], [1.875, 3.897, 10.7], [1.875, 7.795, 10.7], [1.875, 1.949, 8.818], [0.0, 0.0, 8.818], [1.875, 5.846, 8.818], [0.0, 3.897, 8.818], [0.0, 7.795, 8.818], [0.0, 1.949, 7.024], [1.875, 0.0, 7.024], [0.0, 5.846, 7.024], [1.875, 3.897, 7.024], [1.875, 7.795, 7.024]]}}], "notes_on_the_results": {"notes": ["the sheet is chemically bound, by over 1 J/m², so mixed states may lie in its gap, and the barriers only say where the free sheet's edges would lie"]}, "run_times": ["starting structure from the learned potential PET-MAD, 2 runs (37 to 42 atoms): 39 to 40 s each on 16 vCPUs (AMD EPYC).", "r²SCAN+rVV10 relaxation in our DFT code, 2 runs (37 to 42 atoms): 98 to 236 s each on 16 vCPUs (AMD EPYC, Intel Xeon).", "r²SCAN+rVV10 single point in our DFT code, 2 runs (37 to 42 atoms): 129 to 147 s each on 16 vCPUs (AMD EPYC).", "r²SCAN+rVV10 single points on the whole and its two parts in our DFT code, 2 runs (37 to 42 atoms): 78 to 171 s each on 16 vCPUs (AMD EPYC)."]}